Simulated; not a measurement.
{"formula": "YNiRhSn", "space_group": "F-43m", "property": "Mössbauer parameters", "of": {"nucleus": "119Sn"}, "method": {"name": "r²SCAN", "program": "dft", "known_error": "In our tests its isomer shifts missed 27 measured ones by 0.12 mm/s on average, and its splittings were typically a quarter off, and too large for tin(II)."}, "notes": ["The parameters are for atoms at rest. Velocities are for the γ ray of 23.87 keV. The splitting has the sign of eQVzz, for the excited level's tabulated quadrupole moment Q of −132 mb (Stone, IAEA, INDC(NDS)-0833, 2021).", "The hyperfine field rests on the calculated magnetic order, leaves out its orbital and dipolar parts, and isn't given as a value. At Sb in Pd₂MnSb it was 15% too large (Phys. Rev. C 13, OSTI 7362589).", "The isomer shift is against CaSnO₃ or SnO₂, from the density at the nucleus by a straight line that is fitted to the measured shifts of 27 sites. How well it ranks similar crystals hasn't been tested.", "Spin–orbit coupling is left out, which can move the gradients at and beside Sn. In our tests it moved some heavy elements' by next to nothing, and Bi's in Bi₂Se₃ by over half.", "The gradients are those of the magnetic state, whose order, uneven filling of the orbitals or slight distortion can give a site a gradient or an asymmetry that the structure's symmetry forbids."], "caution": "The crystal's structure or ground state is in some doubt; see the notes after the results.", "values": {"sites": {"Sn": {"isomer_shift_mm_per_s": 1.43, "quadrupole_splitting_mm_per_s": 0.0, "Vzz_1e21_V_per_m2": 0.02, "asymmetry": 0, "Vzz_axis": "along ⟨111⟩ (along its bonds to Ni and Rh)", "contact_hyperfine_field_T": null}}}, "structure": {"cell": {"a": 6.542}, "sites": [["Y", "4a", 0, 0, 0], ["Ni", "4c", 0.25, 0.25, 0.25], ["Rh", "4d", 0.75, 0.75, 0.75], ["Sn", "4b", 0.5, 0.5, 0.5]], "relaxed_in": "r²SCAN", "starting_structure": "a calculated one from the Open Quantum Materials Database"}, "ground_state": {"method": "r²SCAN", "program": "dft", "energy_above_hull_meV_per_atom": 131, "magnetic_order": "antiferromagnetic"}, "notes_on_the_results": {"notes": ["At Sn the calculation gives a contact hyperfine field of size 3.3 T.", "By Löwdin's projections, Sn's valence shell holds 1.30 s and 3.02 p electrons, of which the p orbital along the axis of Vzz holds 1.01 electrons, and the two across it 1.01 each on average. These counts move charge from anions to cations, so they compare only between sites with like neighbours, and to about 0.03 electron. In our tests an imbalance of under 0.2 electron followed the gradient poorly. In a few test crystals an s electron was worth about +3.6 mm/s of shift, and a p electron −0.4.", "The structure's symmetry would allow no gradient at Sn, but the magnetic order, or a distortion too slight to be shown, breaks that symmetry.", "The remaining notes are on the crystal's structure and ground state.", "Only some starts reach its moments, and DFT often gives such a metal moments that the real one lacks, so this one's may not be real."]}, "run_times": {"this_property": ["r²SCAN single point with electric field gradients, 2 runs (8 atoms, spin-polarised): 46 s (1,372 k-points) and 84 s (2,916 k-points) on 16 vCPUs (Intel Xeon).", "r²SCAN single point (8 atoms, 1,728 k-points, spin-polarised): 63 s on 16 vCPUs (Intel Xeon).", "Together these used 51 vCPU-minutes."]}}